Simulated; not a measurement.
{"formula": "ZnIn2Te3Se", "space_group": "P1", "property": "surface energy and band edges", "of": {"face": "(1 1 1)", "terminations": ["Se, with ZnIn at 0.16 Å beneath it as cut", "Te, with InTe at 0.19 Å beneath it as cut"]}, "method": {"name": "r²SCAN+rVV10 on a slab", "program": "dft"}, "notes": ["The cut breaks 3.9 In–Te (2.79 to 2.81 Å) and 1.9 Zn–Te (2.65 Å) bonds per nm², for the two new faces together.", "The slab's two sides differ, so its energy and stress are their means, and any pair of numbers is in the order of the terminations.", "The slab is bare and stoichiometric. A learned potential (PET-OMat) chose its cut.", "The values leave out spin–orbit coupling.", "The remaining notes are on the crystal's structure and ground state.", "The gap in r²SCAN+rVV10 is typically 20 to 30% too narrow, by our tests.", "With spin–orbit coupling a gap in r²SCAN+rVV10 is usually too narrow, so it needn't be nearer the real one than the gap without."], "caution": "Some of these results are doubtful; see the notes after them.", "structure": {"cell": {"a": 6.047, "b": 6.06, "c": 7.409, "alpha": 65.96, "beta": 65.98, "gamma": 89.43}, "sites": [["Zn", "1a", 0, 0, 0], ["In", "1a", 0.2355, 0.7572, 0.4841], ["In", "1a", 0.4818, 0.5195, 0.9975], ["Te", "1a", 0.393, 0.3567, 0.7263], ["Te", "1a", 0.6425, 0.1416, 0.2621], ["Te", "1a", 0.8585, 0.9348, 0.7283], ["Se", "1a", 0.0877, 0.6283, 0.247]], "relaxed_in": "r²SCAN+rVV10", "starting_structure": "a calculated one from the Open Quantum Materials Database", "slab": {"atoms": 42, "thickness_A": 25.8, "surface_cell": {"a": 7.42, "b": 7.42, "gamma": 70.1}}}, "values": {"mean_surface_energy_J_per_m2": null, "ionisation_energy_eV": null, "electron_affinity_eV": null}, "ground_state": {"method": "r²SCAN+rVV10", "program": "dft", "energy_above_hull_meV_per_atom": 9, "magnetic_order": "none"}, "notes_on_the_results": {"notes": ["As cut, the slab has an electric field inside, from a polar cut or from charge that passes between its sides, and it wasn't relaxed. Another termination of this face needn't have one. Such a field tilts a slab's levels, and makes its energy depend on its thickness. So its figures are unreliable, and none is given as a value."], "on_the_method": {"known_error": "None applies, since it gives no value."}}, "run_times": {"this_property": ["The learned potential PET-OMat, first guess at the structure, which DFT may not use (7 atoms): 9 s on 4 vCPUs (AMD EPYC).", "The learned potential PET-OMat, screening and relaxations of candidate slabs, 6 runs (at most 128 atoms): from 36 s (1 face) to 3.4 min (13 faces) on 16 vCPUs, summing to 7.4 min.", "r²SCAN+rVV10 single point, 31 runs: from 16 s (14 atoms, 32 k-points) to 6.9 min (56 atoms, 45 k-points, cell with vacuum) on 16 vCPUs, summing to 47 min.", "r²SCAN+rVV10 single point, 6 runs (7 atoms): from 10 s to 24 s (both of those: 60 k-points) on 4 vCPUs (Intel Xeon), summing to 98 s.", "r²SCAN+rVV10 relaxation in a fixed cell, 2 runs (6 k-points, cell with vacuum): 2.0 min (42 atoms, 7 steps) and 2.5 min (56 atoms, 8 steps) on 16 vCPUs (Intel Xeon).", "r²SCAN+rVV10 single point with band energies (56 atoms, 8 k-points, bands at 17 k-points, cell with vacuum): 3.3 min on 16 vCPUs (Intel Xeon).", "r²SCAN+rVV10 single point with band energies, 2 runs (7 atoms, bands at 1 k-point): 8 s (36 k-points) and 22 s (100 k-points) on 4 vCPUs (Intel Xeon).", "HSE06 single point with band energies (7 atoms, 100 k-points, bands at 3 k-points): 33 s on 32 vCPUs (AMD EPYC).", "HSE06 single point (42 atoms, 2 k-points, cell with vacuum): 71 s on 16 vCPUs (Intel Xeon).", "Together these used 17 vCPU-hours.", "These runs were for 10 cuts of its faces together."]}}